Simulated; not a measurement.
{"formula": "K4Pu3HfS8", "space_group": "R-3m", "property": "electric field gradients and quadrupole couplings", "method": {"name": "r²SCAN+rVV10", "program": "dft", "known_error": "In our tests on 74 crystals, none a known magnet or with a U, 83 quadrupole couplings lay typically 10% from the measured ones, but small ones can be far off, and in four salts with nearly degenerate d orbitals Fe's Mössbauer splittings were mostly 1.6 to 3 times too large."}, "notes": ["The gradients are for atoms at rest. Vzz is the tensor's principal value of largest size. A coupling is the size of eQVzz/h, for the isotope's tabulated quadrupole moment Q (Stone, IAEA, INDC(NDS)-0833, 2021). A site's number counts its element's sites in the structure's order.", "Spin–orbit coupling is left out, which can move the gradients at and beside Pu and Hf. In our tests it moved some heavy elements' by next to nothing, and Bi's in Bi₂Se₃ by over half.", "The gradients are those of the magnetic state, whose order, uneven filling of the orbitals or slight distortion can give a site a gradient or an asymmetry that the structure's symmetry forbids. Where it makes a site's atoms differ, the largest is given. An NQR line leaves out the hyperfine field of that order, which would split it.", "The remaining notes are on the crystal's structure and ground state.", "A partly filled 5f shell has several states in r²SCAN, and a calculation can end in one that is up to 0.1 eV per atom above the lowest, with another gap and another ranking of the magnetic orders. In our tests, r²SCAN's volumes for metals with moments on plutonium ran from 6% too small to 10% too large.", "The ground state's moments on plutonium are the spins alone, without the orbital moments that spin–orbit coupling brings. The real moments on plutonium, and their order, may be quite different, and in many such metals they vanish.", "DFT can miss strong correlation in the 5f bands of plutonium, so the real states at the Fermi level may be quite different.", "r²SCAN+rVV10 can give a metal moments that are too large, or that the real one lacks, and can choose the wrong order."], "caution": "Some of these results are doubtful; see the notes after them.", "structure": {"cell": {"a": 8.098, "c": 21.704}, "sites": [["K", "3a", 0, 0, 0], ["K", "9e", 0.5, 0, 0], ["Pu", "9d", 0.5, 0, 0.5], ["Hf", "3b", 0, 0, 0.5], ["S", "6c", 0, 0, 0.2375], ["S", "18h", 0.1542, 0.8458, 0.5667]], "relaxed_in": "r²SCAN+rVV10", "starting_structure": "a calculated one from the Alexandria database"}, "values": {"sites": {"K1": {"Vzz_1e21_V_per_m2": -1.17, "asymmetry": 0.0, "Vzz_axis": "along c", "isotope": "39K", "quadrupole_coupling_size_MHz": 1.71, "highest_NQR_line_MHz": 0.854}, "K2": {"Vzz_1e21_V_per_m2": -1.97, "asymmetry": 0.57, "Vzz_axis": "along c", "isotope": "39K", "quadrupole_coupling_size_MHz": 2.87, "highest_NQR_line_MHz": 1.51}, "Pu": {"Vzz_1e21_V_per_m2": null}, "Hf": {"Vzz_1e21_V_per_m2": -0.24, "asymmetry": 0.0, "isotope": "177Hf", "quadrupole_coupling_size_MHz": 19.2, "highest_NQR_line_MHz": 4.1}, "S1": {"Vzz_1e21_V_per_m2": 0.55, "asymmetry": 0.0, "isotope": "33S", "quadrupole_coupling_size_MHz": 0.926, "highest_NQR_line_MHz": 0.463}, "S2": {"Vzz_1e21_V_per_m2": 2.95, "asymmetry": 0.19, "isotope": "33S", "quadrupole_coupling_size_MHz": 4.95, "highest_NQR_line_MHz": 2.49}}}, "ground_state": {"method": "r²SCAN+rVV10", "program": "dft", "energy_above_hull_meV_per_atom": 9, "magnetic_order": "ferromagnetic", "kind_of_order_is_decided_in_this_method": false}, "notes_on_the_results": {"notes": ["In 10²¹ V/m², Vzz comes out as +21.0 (asymmetry 0.24) at Pu. That isn't given as a value, since the f shell may be partly filled, and this calculation can't be relied on for which of its orbitals are filled.", "At Hf, S1 and S2, a coarser mesh of k-points may change the gradient by up to a quarter, or by 0.04 × 10²¹ V/m² where it is small.", "The remaining notes are on the crystal's structure and ground state.", "The magnetic order is undecided, since the lowest states are too close to rank with confidence.", "Spin–orbit coupling takes the ground state's density of states at the Fermi level from 0.52 to 0.78 per eV per atom. So large a change may come from a sharp peak, and is then unreliable."]}, "run_times": {"this_property": ["r²SCAN+rVV10 single point with electric field gradients, 2 runs (16 atoms, spin-polarised): 71 s (6×6×6 k-mesh) and 2.1 min (448 k-points) on 16 vCPUs (Intel Xeon)."]}}